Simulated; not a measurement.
{"formula": "IrCu2Zn", "space_group": "P4/mmm", "property": "electric field gradients and quadrupole couplings", "method": {"name": "r²SCAN", "program": "dft", "known_error": "These runs use's own PAW data, which differ from the ground state's."}, "notes": ["The gradients are for atoms at rest. Vzz is the tensor's principal value of largest size. A coupling is the size of eQVzz/h, for the isotope's tabulated quadrupole moment Q (Stone, IAEA, INDC(NDS)-0833, 2021).", "Spin–orbit coupling is left out, which can move the gradients at and beside Ir. In our tests it moved some heavy elements' by next to nothing, and Bi's in Bi₂Se₃ by over half."], "caution": "Some of these results are doubtful; see the notes after them.", "structure": {"cell": {"a": 3.657, "c": 3.771}, "sites": [["Ir", "1a", 0, 0, 0], ["Cu", "2e", 0, 0.5, 0.5], ["Zn", "1c", 0.5, 0.5, 0]], "relaxed_in": "r²SCAN", "starting_structure": "a calculated one from the Alexandria database"}, "values": {"sites": {"Ir": {"Vzz_1e21_V_per_m2": -6.44, "asymmetry": 0.0, "Vzz_axis": "along c", "isotope": "191Ir", "quadrupole_coupling_size_MHz": 127, "highest_NQR_line_MHz": 63.6}, "Cu": {"Vzz_1e21_V_per_m2": 3.99, "asymmetry": 0.35, "isotope": "63Cu", "quadrupole_coupling_size_MHz": 21.2, "highest_NQR_line_MHz": 10.8}, "Zn": {"Vzz_1e21_V_per_m2": 5.78, "asymmetry": 0.0, "isotope": "67Zn", "quadrupole_coupling_size_MHz": 17.1, "highest_NQR_line_MHz": 5.12}}}, "ground_state": {"method": "r²SCAN", "program": "dft", "energy_above_hull_meV_per_atom": 16, "magnetic_order": "none"}, "notes_on_the_results": {"notes": ["By Löwdin's projections in the DFT code, Ir's d orbitals hold 8.48 electrons, and dxy + dx²−y² − (dxz + dyz)/2 − dz² is +0.04, with z along the axis of Vzz. These counts move charge from anions to cations, so they compare only between sites with like neighbours, and to about 0.03 electron. A positive imbalance makes Vzz more positive, but uneven p orbitals, which aren't counted, often outweigh it.", "The gradient at Ir is less sure than the known error says.", "At Cu and Zn, a coarser mesh of k-points may change the gradient by up to a quarter, or by 0.04 × 10²¹ V/m² where it is small."]}, "run_times": {"this_property": ["r²SCAN single point with electric field gradients (4 atoms, 19,360 k-points): 61 s on 4 vCPUs (Intel Xeon).", "r²SCAN single point with electric field gradients on a coarser k-mesh as a check (4 atoms, 7,260 k-points): 34 s on 4 vCPUs (Intel Xeon).", "r²SCAN single point (4 atoms, 3,888 k-points): 26 s on 4 vCPUs (AMD EPYC).", "Together these used 8.1 vCPU-minutes."]}}